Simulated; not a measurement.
{"formula": "LaMg4Ag2", "space_group": "Cmmm", "property": "plasma frequency and Fermi velocity", "method": {"name": "r²SCAN", "program": "The DFT code and BoltzTraP2 26.3.1", "known_error": "In our tests on 28 metals, its plasma frequencies missed the measured ones by 13% in the median and were mostly too high, most of all in the magnets Fe and FeSn, at 1.7 and 2.6 times the measured."}, "notes": ["BoltzTraP2 interpolated the bands from 1452 irreducible k-points. The sums over the Fermi surface are at 300 K, without spin–orbit coupling. The plasma frequency is Drude's, unscreened. All electrons are taken to have one mean free path λ, which isn't calculated. Correlations that make electrons heavier are left out."], "caution": "The crystal's structure or ground state is in some doubt; see the notes after the results.", "structure": {"cell": {"a": 4.406, "b": 17.083, "c": 4.39}, "sites": [["La", "2a", 0, 0, 0], ["Mg", "4i", 0, 0.3188, 0], ["Mg", "4j", 0, 0.1805, 0.5], ["Ag", "4j", 0, 0.4197, 0.5]], "relaxed_in": "r²SCAN", "starting_structure": "a calculated one from the Alexandria database"}, "values": {"plasma_frequency_eV": 5.47, "rms_fermi_velocity_1e5_m_per_s": 6.86, "resistivity_times_mean_free_path_1e-16_ohm_m2": 11.9, "lowest_plasma_frequency_eV": 4.64, "highest_plasma_frequency_eV": 5.88, "resistivity_times_mean_free_path_along_best_axis_1e-16_ohm_m2": 10.4, "resistivity_times_mean_free_path_along_worst_axis_1e-16_ohm_m2": 15.7}, "ground_state": {"method": "r²SCAN", "program": "dft", "energy_above_hull_meV_per_atom": 36, "magnetic_order": "none"}, "notes_on_the_results": {"notes": ["The plasma frequency is 5.88 eV along c, 5.82 along a and 4.64 along b, with a root mean square of 5.47. On their own k-mesh, these sums have 0.57 states per eV and atom at the Fermi level.", "The resistivity times λ is 10.4 × 10⁻¹⁶ Ω m² along c, 10.8 along a and 15.7 along b, with a harmonic mean of 11.9.", "The remaining notes are on the crystal's structure and ground state.", "The crystal lies 36 meV per atom above another structure of this formula, one from Alexandria in space group P4_2/mnm."]}, "run_times": {"this_property": ["r²SCAN single point with band energies (7 atoms, 270 k-points, bands at 88 k-points): 15 s on 4 vCPUs (Intel Xeon).", "r²SCAN single point with band energies, 6 runs (7 atoms, 270 k-points): from 6 s (bands at 320 k-points) to 41 s (bands at 572 k-points) on 16 vCPUs, summing to 89 s.", "BoltzTraP2, band interpolation and Boltzmann transport, 4 runs (7 atoms): from 8 s (6 bands, 88 irreducible k-points) to 18 s (7 bands, 1,452 irreducible k-points) on 4 vCPUs, summing to 45 s.", "Together these used 28 vCPU-minutes."]}}